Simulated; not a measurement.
{"material": "Two layers of Bi₂SeTe₂, antiparallel", "series": ["One layer on Bi₂SeTe₂, antiparallel, on a common lattice: the upper layer changes", "Bi₂SeTe₂ on one layer, antiparallel, on a common lattice: the lower layer changes", "Bilayers of one compound, of Bi₂Se₃'s type, in which one layer is the mirror image of the other: the compound changes"], "method": "Plane-wave PAW DFT in VASP, with static nuclei and a dipole correction, for a free-standing stack. It's relaxed in r²SCAN+rVV10 at 380 eV and 9×9 k-points, and again in each of rev-vdW-DF2, optB86b-vdW and LDA, on that method's own lattice. The lattice is the lone layer's. HSE06-D3(BJ) gives single points on the r²SCAN+rVV10 structures, at 350 eV and 6×6 k-points. Levels are generalised Kohn–Sham ones, on the mesh and the lines of symmetry, or for HSE06 on its mesh and at the main method's edges and valleys. Spin–orbit coupling is left out unless it's named, and starts with spin were tried in r²SCAN+rVV10. Each layer's type of structure is assumed, and it may never have been made in that form. The whole upper layer is shifted along the cell's long diagonal, and at each shift only its mean place in the plane is held. Each stacking keeps its symmetry, which in the hollows is threefold. Barriers and stresses are read from a Fourier series through those energies and slopes. Real bilayers switch by moving their walls, so the barrier gives no coercive field. The FFT grids are set by hand, so that compared runs share them, and VASP warns wherever one is under its accurate size.", "definitions": "In the eclipsed stacking the facing anions lie over each other, and the hollow ones are a third and two thirds of the cell's long diagonal from it. A stacking's letters are its planes' sites from the bottom, with capitals for the anions and a space between layers. Two layers are parallel if the sites run the same way from the first plane of each to its second. The binding energy is against the layers alone on the same lattice, per area of one interface, and a spacing is between the facing planes of atoms. The potential's step is the electrostatic potential in the vacuum above less that below, and so is positive where the dipole points up. An electron's vacuum level is that much higher below than above. The polarisation is the dipole per area, which is ε₀ times the step. The moved electrons are those that cross the middle of a gap as the layers are put together.", "known_errors": ["Against measurements, r²SCAN+rVV10's mean absolute error, as a share of their mean, is 16% for the steps of BN's and four dichalcogenides' parallel stacks of 2 to 6 layers (chiefly Wang et al., arXiv:2108.07659, and Cao et al., arXiv:2407.20303; 14 values, mostly too low; 18% in changes between like cases, with 13 of 16 the right way; mark met); 2.8% for a BN bilayer's steps up to 1.7 GPa (arXiv:2609.30491; 5 values, mostly too high; 13% in changes between like cases, with 10 of 10 the right way; mark met); 6% for the splittings at K between the layers of WSe₂ (2 values; 36% in changes between like cases, with 1 of 1 the right way; mark met); 7% for bilayers' shear modes (10 values, mostly too low; 29% in changes between like cases, with 4 of 4 the right way; mark met); 6% for their breathing modes (7 values, mostly too low; 48% in changes between like cases, with 5 of 5 the right way; mark met); 51% for a shear wall's width in WS₂ (Weston et al., arXiv:1911.12664, who don't define it; 1 value, too high; mark missed); 0.3% for hexagonal layers' lattice constants, against their bulk crystals' (11 values, mostly too high; 2.2% in changes between like cases, with 53 of 53 the right way; mark met); 1.6% for the distances between layers' middles, against their bulk crystals' (13 values, mostly too high; 3.4% in changes between like cases, with 67 of 67 the right way; mark met). The marks are our own, and were set beforehand.", "Barriers and binding energies weren't checked against measurements. In an early sample of these bilayers, the bridge's energy differs from the RPA's by 6% (40 cases, and 30% at worst) in r²SCAN+rVV10, and by 77% (40 cases, mostly above, and 124% at worst) in HSE06-D3(BJ). Neither the RPA nor HSE06-D3(BJ) has its own spacings, on which that energy depends steeply.", "The LDA has no long-range dispersion. Its binding energies in an early sample of bilayers differ from r²SCAN+rVV10's by 34% (144 cases, mostly below, and 50% at worst).", "In an early sample, Quantum ESPRESSO differs from VASP by 7% (47 cases, mostly below, and at worst −9.9 against +1.9 mV) in the step, and 11% (56 cases, mostly below, and 18% at worst) in the bridge's energy. Each such percentage is the sum of the differences' sizes over the sum of the values'. A later case can differ by more than the sample's worst.", "A Janus layer's own step differs between the codes through Quantum ESPRESSO's potentials, which were made for PBE. In one MoSSe layer its step is 11% under VASP's with PseudoDojo's and 5% over with SG15's, while harder potentials move VASP's by under 2%.", "Band edges and gaps weren't checked against measurements. These methods' gaps, HSE06's included, are usually under a free layer's quasiparticle gap.", "That coupling would move an edge on those atoms by tenths of an eV, and usually narrow the gap."], "layers_from_the_bottom": [{"layer": "Bi₂SeTe₂", "structure": "of Bi₂Se₃'s type", "r²SCAN+rVV10": {"own_lattice_constant_A": 4.285, "strain_percent": 0.0, "size_of_its_own_step_V": 0.0}}], "symmetry": "The two hollow stackings are each other's mirror images, with the same energy and opposite dipoles. So only the first is listed, and the bridge and the eclipsed stacking have no vertical dipole.", "lattice_constant_A": {"r²SCAN+rVV10": 4.285, "rev-vdW-DF2": 4.295, "optB86b-vdW": 4.285, "LDA": 4.226}, "binding_energy_in_the_lower_hollow_meV_per_A2": {"r²SCAN+rVV10": 18.17, "LDA": 16.37}, "stackings": {"first hollow": {"sites": "AbCaB CbAcB", "spacing_A": {"r²SCAN+rVV10": 3.18, "rev-vdW-DF2": 2.997, "optB86b-vdW": 2.996, "LDA": 2.812}, "potential's_step_mV": {"r²SCAN+rVV10": 38.5, "rev-vdW-DF2": 50.8, "optB86b-vdW": 50.5, "LDA": 61.0, "HSE06-D3(BJ)": 36.5}, "upward_force_left_on_the_upper_layer_eV_per_A_per_cell": {"HSE06-D3(BJ)": -0.18}, "electrons_moved_up_1e12_per_cm2": {"r²SCAN+rVV10": [-1.38]}, "rise_of_the_mean_potential_at_the_atoms_between_the_layers_mV": {"r²SCAN+rVV10": 39.3, "rev-vdW-DF2": 50.1, "optB86b-vdW": 49.8, "LDA": 59.6, "HSE06": 37.7}, "shear_mode_of_rigid_layers_per_cm": {"r²SCAN+rVV10": 10.0, "optB86b-vdW": 11.3, "LDA": 13.0}, "breathing_mode_of_rigid_layers_per_cm": {"r²SCAN+rVV10": 17.2, "rev-vdW-DF2": 18.5, "optB86b-vdW": 18.5, "LDA": 21.8}, "gap_eV": {"r²SCAN+rVV10": 0.872, "rev-vdW-DF2": 0.575, "optB86b-vdW": 0.601, "LDA": 0.476, "HSE06": 1.05}, "valence_and_conduction_edges_against_the_vacuum_above_eV": {"r²SCAN+rVV10": [-5.392, -4.519], "rev-vdW-DF2": [-5.321, -4.745], "optB86b-vdW": [-5.271, -4.67], "LDA": [-5.233, -4.757], "HSE06": [-5.523, -4.473]}, "their_places": {"r²SCAN+rVV10": ["0.08 of the way from Γ to K, with 51% and 49% on the layers from the bottom", "Γ, with 47% and 53% on the layers from the bottom"], "HSE06": ["0.08 of the way from Γ to K, with 51% and 49% on the layers from the bottom", "Γ, with 47% and 53% on the layers from the bottom"]}}, "bridge": {"sites": "midway between the hollows", "energy_over_the_first_hollow_meV_per_cell": {"r²SCAN+rVV10": 25.59, "LDA": 37.57, "HSE06-D3(BJ)": 44.44}, "spacing_A": {"r²SCAN+rVV10": 3.327, "LDA": 2.982}, "upward_force_left_on_the_upper_layer_eV_per_A_per_cell": {"HSE06-D3(BJ)": -0.166}}, "eclipsed": {"sites": "AbCaB BaCbA", "energy_over_the_first_hollow_meV_per_cell": {"r²SCAN+rVV10": 117.52, "LDA": 147.57, "HSE06-D3(BJ)": 212.32}, "spacing_A": {"r²SCAN+rVV10": 4.035, "rev-vdW-DF2": 3.908, "optB86b-vdW": 3.902, "LDA": 3.77}, "upward_force_left_on_the_upper_layer_eV_per_A_per_cell": {"HSE06-D3(BJ)": -0.112}}}, "sliding_between_the_hollows": {"change_in_the_step_from_the_first_to_the_second_mV": {"r²SCAN+rVV10": -77.0, "rev-vdW-DF2": -101.6, "optB86b-vdW": -100.9, "LDA": -122.0, "HSE06-D3(BJ)": -73.0}, "half_the_change_in_polarisation_pC_per_m": {"r²SCAN+rVV10": 0.341, "rev-vdW-DF2": 0.45, "optB86b-vdW": 0.447, "LDA": 0.54, "HSE06-D3(BJ)": 0.323}, "methods_agree_on_that_change's_sign": "yes", "barrier_from_the_lower_hollow_meV_per_cell": {"r²SCAN+rVV10": 25.59, "LDA": 37.57}, "barrier_from_the_lower_hollow_meV_per_A2": {"r²SCAN+rVV10": 1.609, "LDA": 2.429}, "largest_shear_stress_out_of_the_lower_hollow_MPa": {"r²SCAN+rVV10": 330.0, "LDA": 513.0}}, "lone_wall_between_opposite_domains": {"model": "These are worked out from each method's sliding curve and the layer's stiffness, by the continuum Frenkel–Kontorova model of two flat sheets that share the strain, and not from a cell with a wall in it. A shear wall runs along the slip, and a tensile one across it. The width is the slip over its steepest gradient.", "layer's_C11_and_C12_N_per_m": {"r²SCAN+rVV10": [66.6, 16.4], "rev-vdW-DF2": [60.2, 14.9], "optB86b-vdW": [60.7, 15.3], "LDA": [63.7, 16.3]}, "shear_wall's_energy_eV_per_nm": {"r²SCAN+rVV10": 0.832, "optB86b-vdW": 0.874, "LDA": 0.989}, "shear_wall's_width_nm": {"r²SCAN+rVV10": 3.86, "optB86b-vdW": 3.34, "LDA": 3.01}, "tensile_wall's_energy_eV_per_nm": {"r²SCAN+rVV10": 1.356, "optB86b-vdW": 1.43, "LDA": 1.622}, "tensile_wall's_width_nm": {"r²SCAN+rVV10": 6.29, "optB86b-vdW": 5.46, "LDA": 4.93}}, "r²SCAN+rVV10_along_the_long_diagonal": {"shift_from_the_eclipsed_stacking_A": [0.0, 1.237, 2.474, 3.093, 3.711], "energy_meV_per_cell": [117.52, 76.8, 0.0, 14.73, 25.59], "spacing_A": [4.035, 3.687, 3.18, 3.266, 3.327], "potential's_step_mV": [0.0, 5.3, 38.5, 24.4, 0.0]}, "r²SCAN+rVV10_structure_in_the_first_hollow": {"cell_A": [[3.7113, -2.1427, 0.0], [3.7113, 2.1427, 0.0], [0.0, 0.0, 32.0]], "fractional_positions": {"Te": "0.0000 0.0000 0.2234; 0.3333 0.3333 0.4503; 0.6667 0.6667 0.5497; 0.3333 0.3333 0.7766", "Bi": "0.3333 0.3333 0.2785; 0.0000 0.0000 0.3950; 0.3333 0.3333 0.6050; 0.6667 0.6667 0.7215", "Se": "0.6667 0.6667 0.3368; 0.0000 0.0000 0.6632"}}, "run_times": ["r²SCAN+rVV10 relaxation in VASP, 3 runs (5 atoms): 158 to 699 s each on 8 vCPUs (AMD EPYC).", "r²SCAN+rVV10 relaxation in VASP, 8 runs (5 to 10 atoms): 175 to 1,649 s each on 16 vCPUs (AMD EPYC).", "r²SCAN+rVV10 single point and bands in VASP (10 atoms): 171 s on 32 vCPUs (AMD EPYC).", "r²SCAN+rVV10 single points in VASP (10 atoms): 958 s on 16 vCPUs (AMD EPYC).", "rev-vdW-DF2 relaxation in VASP, 6 runs (5 to 10 atoms): 72 to 349 s each on 8 vCPUs (AMD EPYC, Intel Xeon).", "rev-vdW-DF2 relaxation in VASP, 3 runs (10 atoms): 537 to 989 s each on 16 vCPUs (AMD EPYC).", "rev-vdW-DF2 single point and bands in VASP (10 atoms): 169 s on 16 vCPUs (AMD EPYC).", "rev-vdW-DF2 single point and bands with spin–orbit coupling in VASP (10 atoms): 625 s on 32 vCPUs (AMD EPYC).", "rev-vdW-DF2 single points in VASP (10 atoms): 485 s on 8 vCPUs (Intel Xeon).", "optB86b-vdW relaxation in VASP, 6 runs (5 to 10 atoms): 70 to 357 s each on 8 vCPUs (AMD EPYC, Intel Xeon).", "optB86b-vdW relaxation in VASP, 3 runs (10 atoms): 543 to 806 s each on 16 vCPUs (AMD EPYC).", "optB86b-vdW single point and bands in VASP (10 atoms): 180 s on 16 vCPUs (AMD EPYC).", "optB86b-vdW single points in VASP (10 atoms): 595 s on 8 vCPUs (AMD EPYC).", "LDA relaxation in VASP, 6 runs (5 to 10 atoms): 43 to 555 s each on 8 vCPUs (AMD EPYC).", "LDA relaxation in VASP, 3 runs (10 atoms): 482 to 868 s each on 16 vCPUs (AMD EPYC, Intel Xeon).", "LDA single point and bands in VASP (10 atoms): 84 s on 16 vCPUs (Intel Xeon).", "LDA single points in VASP (10 atoms): 454 s on 8 vCPUs (AMD EPYC).", "HSE06-D3(BJ) single point in VASP, 3 runs (10 atoms): 1,286 to 2,158 s each on 32 vCPUs (AMD EPYC).", "r²SCAN+rVV10 single points with spin in VASP (10 atoms): 908 s on 16 vCPUs (AMD EPYC).", "r²SCAN+rVV10 single points of the layers, together and alone, in VASP (10 atoms): 401 s on 16 vCPUs (AMD EPYC)."]}